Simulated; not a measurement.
{"formula": "Mg2MnN3", "space_group": "Cmc2_1", "property": "magnetocrystalline anisotropy and orbital moments", "method": {"name": "r²SCAN with spin–orbit coupling, in the projected form, by second variation, without the spins' canting", "program": "dft", "known_error": "Our tests hardly cover such a crystal, and so don't give its error. r²SCAN has no unique form for spins that can tilt. On 60 random magnets with small cells, in the DFT code but with older PAW data and coarser k-meshes, the spin–orbit part in its multicollinear form, which we trust less, differed from the projected form's by a median of 21%, and had the other sign for 6."}, "notes": ["These values belong to the calculated collinear order, which may well not be the real one, and another order would have others.", "The anisotropy is for 0 K, and includes the dipolar energy. We haven't tested the orbital moments against measurements.", "An element's sites are numbered as they come in the structure.", "The remaining notes are on the crystal's structure and ground state.", "r²SCAN can choose the wrong magnetic order, or give one to a crystal that really has none."], "caution": "Some of these results are doubtful; see the notes after them.", "structure": {"cell": {"a": 9.894, "b": 5.77, "c": 4.913}, "sites": [["Mg", "8b", 0.1635, 0.1692, 0], ["Mn", "4a", 0, 0.3344, 0.4911], ["N", "4a", 0, 0.372, 0.1222], ["N", "8b", 0.1478, 0.1852, 0.5686]], "relaxed_in": "r²SCAN", "starting_structure": "a calculated one from the Materials Project"}, "values": {"anisotropy_constant_MJ_per_m3": 0.087, "anisotropy_energy_meV_per_magnetic_atom": 0.038, "easy_axis": "c", "hard_axis": "[1 −0.09 0]", "direction_is_clear_of_the_known_error": false, "orbital_moments_μB": {"spins along c": {"Mn": -0.012}, "spins along [0.03 1 0]": {"Mn": -0.015}}}, "ground_state": {"method": "r²SCAN", "program": "dft", "energy_above_hull_meV_per_atom": 110, "magnetic_order": "antiferromagnetic", "kind_of_order_is_decided_in_this_method": false}, "notes_on_the_results": {"notes": ["In the calculated order, spins are parallel out to 3.11 Å, and opposed in all of the Mn–Mn pairs at 4.57 Å and in none at 4.91 Å. The real crystal's pattern can be another.", "These values may be far off, even in sign, since it is an insulator whose Mn has 2 of one spin's d orbitals, and none of the other's, over 80% full.", "Spin–orbit coupling is added to the collinear state by second variation. In r²SCAN the spin moments within atomic spheres are Mn ±1.62, N1 ±0.05 μB. Without spin–orbit coupling, and on a rough k-mesh, the gap is about 0.7 eV.", "The easiest direction comes out as c. Spins along [0.03 1 0] cost 0.0381 meV per magnetic atom more, and along [1 −0.09 0], the hardest, 0.1791. The barrier between the first two is K = 0.087 MJ/m³. K is less than semilocal functionals usually miss by in an insulator, so which direction is easier isn't settled. The order has less symmetry than the crystal, and this is for the domain whose spins are reversed by the shortest step along [1 −1 0] and kept by that along [110].", "In meV per magnetic atom, the energy along [0.03 1 0] less that along c is made of +0.0233 from spin–orbit coupling in second variation and +0.0148 from the dipolar fields between the atoms (without a sample's shape). Half the change in each element's spin–orbit energy is Mg +0.0000, Mn +0.0239, N −0.0003. That splits what two elements cause together equally between them, and would add up to the first part if second order were exact.", "Orbital moments are means over a site's atoms, projected on orthogonalised (Löwdin) atomic orbitals, in second variation, and positive where parallel to the atom's spin.", "The dipolar part is summed over the spin density of the run without spin–orbit coupling. It leaves out each atom's field on itself, taking an atom to be all the points that lie nearest to it. With touching spheres as the atoms, it would be +0.0177 meV per magnetic atom, in place of +0.0148.", "In its projected form, r²SCAN sees the spin density only along the direction that is being tested, so a tilt of the spins away from that direction has no exchange field. Symmetry lets the spins cant when they lie along some of these directions. The projected form leaves out the energy of that canting, which can exceed the whole anisotropy, and reverse its sign. Second variation in the multicollinear form, which includes canting but can also give an ion a false anisotropy, above all one of spin ½, would make the whole energy along [0.03 1 0] less that along c +0.063 meV per magnetic atom, in place of +0.038.", "The finest k-mesh has 512 points, with a smearing of 0.05 eV. The directions are compared by their free energies at that smearing. The PAW data and the cutoff, of 561 eV, are the defaults of the DFT code.", "The remaining notes are on the crystal's structure and ground state.", "The magnetic order is undecided, since the lowest states are too close to rank with confidence.", "The gap depends on the order: in r²SCAN and on the same k-points, another state, with a net moment of 2.0 μB per formula unit, has a gap that is 0.28 eV narrower.", "Without a U, the gap in r²SCAN of a compound with moments on an open d shell can be several times too narrow."]}, "run_times": {"this_property": ["r²SCAN single point (24 atoms, 64 k-points, spin-polarised): 14 s on 8 vCPUs (Intel Xeon).", "NumPy and SciPy, dipolar sum over the spin density: 6 s on 8 vCPUs (Intel Xeon).", "r²SCAN single point with force-theorem magnetic anisotropy, continued from the converged state, 3 runs (24 atoms, 64 k-points, spin-polarised): from 59 s to 5.3 min (512-point k-mesh for the non-self-consistent bands) on 8 vCPUs (Intel Xeon), summing to 10 min.", "Together these used 85 vCPU-minutes."]}}